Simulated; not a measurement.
{"formula": "CsNaMg2Bi2", "space_group": "P4mm", "property": "spin–orbit splittings at the band edges", "method": {"name": "r²SCAN with spin–orbit coupling", "program": "dft", "known_error": "In our tests on 11 semiconductors with no atom heavier than tellurium, r²SCAN's split-off energies were typically 5% under the measured ones (in Carrier and Wei, arXiv:cond-mat/0403409), while its gaps are usually too narrow, and its spin splittings have had only one test against measurement (Sakano et al., arXiv:1205.3005)."}, "notes": ["The bands, and so the gap, were made self-consistent with spin–orbit coupling, with no atom moved.", "The ground state's gap with the coupling is from another run, whose band edges were sought in another way.", "Coordinates of k are in the reciprocal axes of the conventional cell.", "The remaining notes are on the crystal's structure and ground state.", "Without spin–orbit coupling, the gap in r²SCAN+rVV10 of a compound of Pb, Bi or Po can be far wider than the real one, as it is in PbTe and Bi₂Te₃.", "With spin–orbit coupling a gap in r²SCAN+rVV10 is usually too narrow, so it needn't be nearer the real one than the gap without."], "caution": "Some of these results are doubtful; see the notes after them.", "values": {"r²SCAN_gap_without_the_coupling_eV": 0.62, "r²SCAN_gap_with_the_coupling_eV": 0.09, "valence_top_at": "Z", "conduction_bottom_at": "near k = (0.01, 0, 0)", "valence_spin_splitting_meV": 0, "valence_spin_splitting_coefficient_α_eV_Å": "under 0.05", "conduction_spin_splitting_meV": 10, "conduction_spin_splitting_coefficient_α_eV_Å": 0.75}, "structure": {"cell": {"a": 4.798, "c": 9.255}, "sites": [["Cs", "1a", 0, 0, 0], ["Na", "1b", 0.5, 0.5, 0.357], ["Mg", "2c", 0.5, 0, 0.6227], ["Bi", "1a", 0, 0, 0.4225], ["Bi", "1b", 0.5, 0.5, 0.8045]], "relaxed_in": "r²SCAN+rVV10", "starting_structure": "a calculated one from the Open Quantum Materials Database"}, "ground_state": {"method": "r²SCAN+rVV10", "program": "dft", "energy_above_hull_meV_per_atom": 30, "magnetic_order": "none"}, "notes_on_the_results": {"notes": ["In so narrow a gap the coupling may have inverted the bands, which this calculation doesn't check.", "Without the coupling, neither edge is a threefold level that lies clear of the other bands, so no split-off energy is given.", "Spins at the valence edge: the band's two branches lie within 1 meV of each other. Near Z they have no splitting that is linear in k, or one with a coefficient under 0.05 eV Å. The fit gives about 0.005, which is too small to be resolved here.", "Spins at the conduction edge: the band's two branches lie 10 meV apart. The edge lies 0.007 Å⁻¹ from Γ, where time reversal makes them meet, and under 1 meV lower than the band there. Near Γ they part by 2αk, with a linear coefficient α of 0.75 eV Å across [0 0 1] and next to nothing along it. The spins circle round the point at right angles to k, in Rashba's pattern. Their component along any one axis makes up at most 50% of their squared length, with each direction of k weighted by its splitting squared. Rashba's pattern makes up 100% of the spins' squared length, with the same weights."]}, "run_times": {"this_property": ["r²SCAN single point, 2 runs (6 atoms): 9 s (75 k-points) and 16 s (192 k-points) on 4 vCPUs (Intel Xeon).", "r²SCAN single point with band energies, 2 runs (6 atoms, 100 k-points): 8 s (bands at 6 k-points) and 17 s (bands at 65 k-points) on 4 vCPUs (Intel Xeon).", "r²SCAN+SOC single point with band energies (6 atoms, 64 k-points, with a search for the band edges over many further k-points): 16 s on 16 vCPUs (Intel Xeon).", "Together these used 7.6 vCPU-minutes."]}}